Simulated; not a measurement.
{"formula": "CrCo2Ir", "space_group": "P4/mmm", "property": "magnetocrystalline anisotropy and orbital moments", "method": {"name": "r²SCAN with spin–orbit coupling, in the projected form, by second variation, summed by tetrahedra, without the spins' canting", "program": "dft", "known_error": "On 20 ferromagnetic metals in our tests, given their measured structures and orders, it had the measured easy direction for 16 and the anisotropy constant within a factor of two for 10, but another order can reverse its sign. r²SCAN has no unique form for spins that can tilt. On 60 random magnets with small cells, in the DFT code but with smearing, older PAW data and coarser k-meshes, the spin–orbit part in its multicollinear form, which we trust less, differed from the projected form's by a median of 21%, and had the other sign for 6."}, "notes": ["In the calculated order, spins are parallel out to 2.57 Å, and opposed in all of the Co–Cr pairs at 2.60 Å and in none of the Co–Co pairs at 3.64 Å. The real crystal's pattern can be another.", "With so heavy an element, second variation can be a third off a self-consistent result.", "The anisotropy is for 0 K, and includes the dipolar energy. We haven't tested the orbital moments against measurements.", "The remaining notes are on the crystal's structure and ground state.", "r²SCAN puts the magnetic metals Cr, Fe and Co too low in energy beside many of their compounds, so one that has been made can seem unstable, most of all where that element is among its competing phases.", "r²SCAN can give a metal moments that are too large, or that the real one lacks, and can choose the wrong order."], "values": {"anisotropy_constant_MJ_per_m3": 7.11, "anisotropy_energy_meV_per_magnetic_atom": 0.73, "easy_axis": "c", "direction_is_clear_of_the_k_point_error": true, "spin_magnetisation_T": 0.18, "orbital_moments_μB": {"spins along c": {"Cr": 0.024, "Co": 0.091, "Ir": 0.12}, "spins along a": {"Cr": 0.004, "Co": 0.088, "Ir": 0.118}}}, "structure": {"cell": {"a": 3.636, "c": 3.712}, "sites": [["Cr", "1a", 0, 0, 0], ["Co", "2e", 0, 0.5, 0.5], ["Ir", "1c", 0.5, 0.5, 0]], "relaxed_in": "r²SCAN", "starting_structure": "a calculated one from the Alexandria database"}, "ground_state": {"method": "r²SCAN", "program": "dft", "energy_above_hull_meV_per_atom": 93, "magnetic_order": "ferrimagnetic"}, "notes_on_the_results": {"notes": ["Spin–orbit coupling is added to the collinear state by second variation. In r²SCAN the spin moments within atomic spheres are Cr −2.86, Co 1.76, Ir 0.53 μB. The magnetic atoms are taken to be those of Cr and Co.", "The easy axis is c. Spins at right angles to it, along a, cost 0.73 meV per magnetic atom more, so K = 7.11 MJ/m³, to within about 0.25 from the k-points and how they are summed.", "In meV per magnetic atom, the energy along a less that along c is made of +0.77 from spin–orbit coupling in second variation with smearing, −0.02 from removing the smearing and −0.03 from the dipolar fields between the atoms (without a sample's shape). Half the change in each element's spin–orbit energy is Cr −0.04, Co −0.24, Ir +0.92. That splits what two elements cause together equally between them, and would add up to the first part if second order were exact.", "Orbital moments are means over a site's atoms, projected on orthogonalised (Löwdin) atomic orbitals, in second variation, and positive where parallel to the atom's spin.", "The anisotropy field 2|K|/M would be 97.8 T and the hardness 16.35, but no field, magnetic hardness or energy product is given as a value where μ₀M is under 0.2 T.", "The dipolar part is summed over the spin density of the run without spin–orbit coupling. It leaves out each atom's field on itself, taking an atom to be all the points that lie nearest to it.", "In its projected form, r²SCAN sees the spin density only along the direction that is being tested, so a tilt of the spins away from that direction has no exchange field. Symmetry lets the spins cant when they lie along some of these directions. The projected form leaves out the energy of that canting, which can exceed the whole anisotropy, and reverse its sign.", "The finest k-mesh has 6,912 points. The directions' energies are summed on it by tetrahedra, which have no smearing but converge more slowly with the k-mesh. The density, the spin and orbital moments and the elements' shares have a Gaussian smearing of 0.1 eV. The PAW data and the cutoff, of 627 eV, are the defaults of the DFT code."]}, "run_times": {"this_property": ["r²SCAN single point (4 atoms, 864 k-points, spin-polarised): 35 s on 4 vCPUs (Intel Xeon).", "NumPy and SciPy, dipolar sum over the spin density: 3 s on 4 vCPUs (Intel Xeon).", "r²SCAN single point with force-theorem magnetic anisotropy, continued from the converged state (4 atoms, 864 k-points, 6,912-point k-mesh for the non-self-consistent bands, spin-polarised): 3.9 min on 4 vCPUs (Intel Xeon).", "Together these used 18 vCPU-minutes."]}}